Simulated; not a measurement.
{"formula": "SrNiRuB2", "space_group": "I-4m2", "property": "optical response and colour of a metal", "method": {"name": "r²SCAN", "program": "dft", "known_error": "In our tests on 21 metals, its reflectance near 633 nm missed the measured one by 4 percentage points in the median, but by 19 to 28 in copper, TiN and AuAl₂, and in an earlier test by 38 in VN."}, "notes": ["The spectrum is that of independent particles, without local fields or spin–orbit coupling. The free electrons' damping isn't calculated, but taken as 0.1 eV. The transitions between bands are smeared by 0.1 eV, and their lifetimes, which would smooth peaks and dips, are left out.", "A reflectance is a flat surface's at normal incidence, and the colour is that of its mirror reflection in daylight. They and ε are means over polarisations. The film is free-standing and has that mean ε, and the sunlight is AM1.5G. The sphere is far smaller than the wavelength, and a value for a range is a mean over photon energy. The dip is the lowest clear local minimum from 390 to 750 nm, and its place is only rough.", "The lowest plasmon is taken as the first energy at which ε₁ rises through zero with an ε₂ under 2, or under 5 if that zero is sharp. The strongest peak of energy loss can lie far higher. Over 8 eV ε₁ often grazes zero, so the plasmon can be many eV wide, and another zero could have counted. Its energy hasn't been tested against measurement."], "values": {"unscreened_plasma_energy_of_free_electrons_eV": 1.73, "least_unscreened_plasma_energy_over_polarisations_eV": 1.17, "polarisation_of_plasmon_and_onset": "across c", "lowest_plasmon_eV": 12.96, "interband_onset_eV": null, "reflectance_percent": {"450 nm": 38, "550 nm": 43, "633 nm": 47, "650 nm": 47}, "permittivity_at_633_nm": {"ε1": 1.4, "ε2": 15}, "dip_in_reflectance": {"wavelength_nm": 410, "reflectance_percent": 35}, "interband_ε2": {"0.5 eV": 20, "0.75 eV": 44, "1 eV": 32, "1.25 eV": 19, "1.5 eV": 16, "2 eV": 15, "3 eV": 9.3, "5 eV": 5.1}, "colour_CIELAB": {"L*": 72, "a*": 3, "b*": 7, "C*": 8}, "sunlight_absorbed_by_an_opaque_piece_percent": 53, "daylight_through_a_10_nm_film_percent": 36, "width_of_hyperbolic_range_eV": 0.0, "absorption_of_a_small_sphere_in_water_um2_per_um3": {"400 to 700 nm": 17, "700 to 1350 nm": 6.4}, "mean_interband_ε2_from_800_to_2500_nm": 28}, "structure": {"cell": {"a": 3.745, "c": 10.732}, "sites": [["Sr", "2a", 0, 0, 0], ["Ni", "2c", 0, 0.5, 0.25], ["Ru", "2d", 0, 0.5, 0.75], ["B", "4e", 0, 0, 0.3263]], "relaxed_in": "r²SCAN", "starting_structure": "a guess, made by putting other elements into another crystal's structure, and relaxing or resizing it with learned potentials"}, "ground_state": {"method": "r²SCAN", "program": "dft", "energy_above_hull_meV_per_atom": 0, "magnetic_order": "none"}, "notes_on_the_results": {"notes": ["The free electrons' plasma energy is 1.73 eV (1.9 across c and 1.2 along c). The plasmon is given for light polarised across c, where the crystal conducts best. That polarisation's ε₁ first rises through zero at 0.26 eV, but with an ε₂ of 38 that is too damped to count as a plasmon. The lowest zero that is sharp, or has little loss, is the plasmon at 12.96 eV.", "Up to 8 eV, the mean ε₂ of the transitions between bands has a local peak of 52 at 0.8 eV. For light polarised across c, the ε₂ of the transitions between bands is already over 1 at 0.3 eV, the lowest energy that is looked at, so no onset is given. A clear window, in which it stays under 1 just above the plasmon, is looked for only where the plasmon lies under 5 eV.", "At 633 nm, by axis, ε is −1.9 + 19i across c and 8.0 + 7.6i along c. Depending on the polarisation, it reflects 55% across c and 32% along c, a contrast of 23 points.", "The absorption of a small sphere of it in water has no strong, clear peak between 0.5 and 5 eV, but rises to 66 μm² per μm³ by 5 eV. The sphere's plasmon needs ε₁ near −3.5 and a small ε₂.", "From 3.58 eV to 5.07 eV, ε₁ is negative for one polarisation and positive for another, and that is the widest of several such stretches. But to count as hyperbolic it has to be larger in size than ε₂ in both, and no such range is 0.05 eV wide. Within that stretch it comes nearest at 3.92 eV, where ε is −2.9 + 8.3i across c and 3.7 + 6.3i along c."]}, "run_times": {"this_property": ["r²SCAN single point with independent-particle optics (5 atoms, 800 k-points, 400-point k-mesh for the optics, 65 bands, k·p interpolation between the k-points): 45 s on 4 vCPUs (AMD EPYC)."]}}